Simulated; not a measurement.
{"formula": "Ce2MgN2Se2", "space_group": "C2/m", "property": "orbital make-up of the electronic states", "method": {"name": "r²SCAN, with Löwdin's projections of the states", "program": "our DFT code", "known_error": "In our tests on 61 crystals, our DFT code and VASP agreed within 0.05 eV on a centre and 1 point on a share nine times in ten, but another choice of orbitals often changes a share by 10 to 60% of itself, and typically moves a centre by 0.1 eV, or by 0.3 for an early metal's d and 0.7 for a metal's p."}, "notes": ["Our DFT code projects the states on free atoms' orbitals, made orthogonal by Löwdin's method, and our own script averages over energy, so counts and shares are approximate.", "A shell's centre is the mean energy of the middle 80% of its filled states, over all its element's atoms, and its marks are the means around their 10% and 90% points. Its count includes its share of the bonds, so a formally empty shell has one too.", "What a shell has below the lowest energy that is counted, as in the 2s bands of N, O and F, is left out, so its count can be short.", "Energies are from the valence-band top, and states are counted down to −12 eV. A shell may have gaps between its marks, so its centre is a mean and needn't be a level. Weight in a distant band can pull a mark far out, and the centre too.", "The shares of the highest filled and the lowest empty state are means over any states that are degenerate with them. Those within 0.3 eV can differ, since a flatter band nearby can outweigh that state.", "The rest of the states lies in shells that aren't named, such as most elements' outer s, or in no orbital, as between the atoms. Most metals' empty p shells aren't projected on, so their neighbours' counts and shares take in part of that weight.", "The d shell of Ce is wide enough to take in part of the neighbours' states, so its weight in the filled states can be too high.", "These states are calculated without spin–orbit coupling, which would split Ce 4f and Se 4p."], "structure": {"cell": {"a": 11.502, "b": 3.851, "c": 7.044, "beta": 121.72}, "sites": [["Ce", "4i", 0.1954, 0, 0.7573], ["Mg", "2a", 0, 0, 0], ["N", "4i", 0.2028, 0, 0.0837], ["Se", "4i", 0.4356, 0, 0.6721]], "relaxed_in": "r²SCAN", "starting_structure": "a calculated one from the Alexandria database"}, "values": {"filled_shells": {"Ce 5d": {"electrons_per_atom": 1.8, "centre_eV": -2.75, "lower_mark_eV": -6.7, "upper_mark_eV": -1.3}, "Ce 4f": {"electrons_per_atom": 1.0, "centre_eV": -1.34, "lower_mark_eV": -2.8, "upper_mark_eV": -0.6}, "N 2p": {"electrons_per_atom": 3.9, "centre_eV": -2.15, "lower_mark_eV": -3.6, "upper_mark_eV": -0.9}, "Se 4p": {"electrons_per_atom": 4.8, "centre_eV": -2.03, "lower_mark_eV": -3.7, "upper_mark_eV": -0.8}}, "shares_within_0.3_eV_of_the_valence_band_top_percent": {"Se 4p": 52, "Ce 4f": 24, "N 2p": 20, "Ce 5d": 1, "the rest": 3}, "shares_within_0.3_eV_of_the_conduction_band_bottom_percent": {"Ce 4f": 97, "Ce 5d": 2, "Se 4p": 1}, "shares_of_the_highest_filled_state_percent": {"Se 4p": 52, "Ce 4f": 27, "N 2p": 18, "the rest": 2}, "shares_of_the_lowest_empty_state_percent": {"Ce 4f": 93, "Ce 5d": 6, "the rest": 1}}, "ground_state": {"method": "r²SCAN", "program": "our DFT code", "energy_above_hull_meV_per_atom": 20, "magnetic_order": "none"}, "notes_on_the_results": {"notes": ["The remaining notes are on the crystal's structure and ground state.", "At its size, the gap in r²SCAN is typically 20 to 40% too narrow, by our tests, and can be under half the real one."]}, "run_times": {"this_property": ["Our DFT code, r²SCAN single point with density of states (7 atoms, 9×9×9 k-mesh, 17×17×17 k-mesh for the density of states): 47 s on 16 vCPUs (Intel Xeon)."]}}